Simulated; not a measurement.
{"step": "CH3CH2CH2* → CH3CHCH2* + H*", "face": "Ir(111)", "about": "Part of a network of reactions for the thermal atomic layer deposition of Ir on itself. The slab was cut from the crystal at rev-vdW-DF2's lattice (a = 3.859 Å), and is 11.1 Å thick, with its lowest 67% of atoms held. In rev-vdW-DF2's tests of this slab with Cl, CO and an adatom, a finer k-mesh than the energies' moved an energy of adsorption by up to 0.02 eV (1.0%), a wider cell (where the site was the same) by 0.05 eV (2.3%), and more held layers by 0.06 eV (2.9%), where the percentages are of those energies' mean size.", "method": "Plane-wave PAW DFT in our DFT code. rev-vdW-DF2 made the structures and vibrations, from starts that learned potentials proposed, and r²SCAN+rVV10, optB88-vdW and RPBE are single points on those structures. optB88-vdW is close kin to rev-vdW-DF2, so their agreement shows little, and RPBE has no dispersion, so it binds large fragments too weakly. A star marks what is adsorbed. Each fragment is alone in its cell on a clean face, where a film that grows is crowded and rough. Energies are electronic, with no zero-point energy unless they say so. The slab is Ir96, with its lowest 64 atoms held, in a cell of 1.03 nm² by 30 Å, with a dipole correction. Its k-mesh is 2×2 shifted for structures and 3×3 shifted for energies, which are extrapolated from a Gaussian smearing of 0.2 eV. Each energy had a search for lower electronic states. rev-vdW-DF2's also tested for a magnet, and the other methods have spin only where it found one. Wavenumbers are with the slab held still, so by the reduced mass the stretch of a bond to one of its atoms is too low, by up to about half where that atom is much the lighter. Reactants and products are each at their lowest found, and apart, from runs that aren't among those timed here. Atoms count as bonded within 1.22 times the sum of their covalent radii plus 0.1 Å, and hollows of different stacking aren't told apart.", "search": "The learned potential PET-MAD began 18 scans and 40 guesses with the bonds half made, and refined the lowest, which it also tried at 24 other places. Another learned potential climbed from 32 copies of the lowest tops. DFT tried 4 of the lowest paths, and a lower one may exist. Moves between sites and conformers are taken to be faster than the step. One calculator jumped between all these structures, which is the likely cause of any warning on its trajectory's energy.", "known_errors": ["Against 15 barriers of small molecules on Ru, Rh, Ir and NiAl, derived from measurements (three are those of functionals that match molecular beams, one of them RPBE), the mean absolute error was 0.41 eV (46% of the mean size) in rev-vdW-DF2, 0.50 (55%) in r²SCAN+rVV10, 0.35 (39%) in optB88-vdW and 0.16 (18%) in RPBE. On average rev-vdW-DF2 put the 7 from the gas 0.56 eV (77%) too low, the 5 splittings on the surface 0.29 eV (31%) too low and the 3 recombinations 0.28 eV (22%) too high. In rev-vdW-DF2, 29 differences between them of over 0.2 eV (0.87 on average) were 58% off, and 86% had the right sign. So rev-vdW-DF2 missed our pass mark (0.2 eV and 25%, with differences under 50% off and 85% right in sign). RPBE met it. Trends between faces are barely tested. No measured case had a halogen, a precursor or a large ligand, or was on Mo or a silicide.", "A random 162 steps were searched again on PET-MAD alone, about three times as hard and from another seed. In rev-vdW-DF2 its top was over 0.1 eV lower (about 14% of a typical barrier) in 24, and that much higher in 11. Only 10 of the lower ones were converged saddles that lead to the products, and those were at most 0.5 eV lower.", "As a test of the program alone, VASP made r²SCAN+rVV10 single points on the same structures for 1099 steps of smaller fragments without spin. Its barriers differed from our DFT code's by a mean 0.004 eV (0.6% of their mean size), and by at most 0.03."], "outcome": "The top is a saddle that was converged on DFT's forces, with a negative curvature along its mode. DFT relaxations from its two sides gave the structures before and after it. Those could stop at 0.05 eV/Å, so either may be a shelf and no true minimum.", "top_above_the_reactants_eV": {"rev-vdW-DF2": 0.37, "r²SCAN+rVV10": 0.33, "optB88-vdW": 0.46, "RPBE": 0.48, "range": "0.15 eV, 37% of their mean size (0.13 eV without RPBE)"}, "reaction_energy_eV": {"rev-vdW-DF2": -0.36, "r²SCAN+rVV10": -0.43, "optB88-vdW": -0.31, "RPBE": -0.2, "range": "0.23 eV, 71% of their mean size (0.12 eV without RPBE)", "signs": "agree"}, "rates": {"about": "By transition-state theory, at kT/h over the highest in free energy of the top and the two sides, with no tunnelling, diffusion or count of equivalent paths. Where two fragments meet, a constant is per site, and is to be multiplied by both coverages. The adsorbate's atoms vibrate harmonically on a rigid slab, with imaginary modes and those under 50 cm⁻¹ raised to that, which understates the entropy of what is loosely bound.", "°C": [200, 300, 400], "forward": {"rev-vdW-DF2_zero_point_change_to_the_top_eV": -0.09, "rev-vdW-DF2_prefactor_over_the_top_at_300_°C_per_s": "5.1e+12", "log10_rate_constant_per_s": {"rev-vdW-DF2": [9.7, 10.3, 10.7], "r²SCAN+rVV10": [10.2, 10.6, 11.0], "optB88-vdW": [8.8, 9.5, 10.0], "RPBE": [8.6, 9.3, 9.9], "range": [1.6, 1.3, 1.1], "range_without_RPBE": [1.4, 1.1, 1.0]}}, "backward": {"rev-vdW-DF2_zero_point_change_to_the_top_eV": 0.0, "rev-vdW-DF2_prefactor_over_the_top_at_300_°C_per_s": "1.1e+13", "log10_rate_constant_per_s": {"rev-vdW-DF2": [5.3, 6.7, 7.6], "r²SCAN+rVV10": [5.0, 6.4, 7.4], "optB88-vdW": [4.9, 6.4, 7.4], "RPBE": [5.9, 7.1, 8.0], "range": [1.0, 0.7, 0.6], "range_without_RPBE": [0.4, 0.3, 0.2]}}}, "in_rev-vdW-DF2": {"apart": {"CH3CH2CH2*": "C to 1 Ir", "CH3CHCH2*": "C to 1 Ir (×2)", "H*": "H to 1 Ir"}, "along_the_path": {"before": {"eV_against_the_top_on_the_structures_mesh": -0.35, "parting_C4–H6_Å": 1.15, "bonded": "C to 1 Ir"}, "top": {"eV_against_the_top_on_the_structures_mesh": 0.0, "parting_C4–H6_Å": 1.49, "bonded": "C to 1 Ir (×2); H to 1 Ir"}, "after": {"eV_against_the_top_on_the_structures_mesh": -0.57, "parting_C4–H6_Å": 2.46, "bonded": "C to 1 Ir (×2); H to 2 Ir"}}, "at_the_top": {"bonds_to_the_slab_Å": {"C1–Ir(s)": [2.12], "C4–Ir(s)": [2.38], "H6–Ir(s)": [1.62]}, "own_bonds_Å": {"C1–C4": 1.51, "C4–C7": 1.52}, "bader_charge_e": 0.03, "bader_charges_e": {"C1": -0.1, "C4": -0.06, "C7": 0.03}, "work_function_eV": {"clean": 5.75, "with_it": 4.91}, "d_band_centre_of_the_bonded_atoms_when_clean_eV": -2.13, "largest_move_of_a_slab_atom_Å": 0.15, "wavenumbers_cm-1": "677i 43 103 136 182 251 329 404 457 577 684 858 949 986 1047 1085 1118 1180 1296 1354 1388 1425 1432 2114 2925 2934 2967 2990 3002 3009", "structure_Å": "C1 0.00 0.00 2.16; H2 -0.52 0.87 2.59; H3 -0.42 -0.93 2.56; C4 1.49 0.07 2.43; H5 1.76 1.07 2.81; H6 2.77 0.08 1.66; C7 2.00 -1.05 3.32; H8 1.76 -2.03 2.88; H9 1.49 -0.98 4.30; H10 3.08 -1.00 3.49; Ir(s) -0.52 0.03 0.11; Ir(s) 2.19 0.03 0.15"}}, "run_times": ["a search for a fragment's poses with the learned potential PET-MAD (106 atoms): 298 s on 16 vCPUs (AMD EPYC).", "a search for a step's saddles with the learned potential PET-MAD (106 atoms): 826 s on 16 vCPUs (AMD EPYC).", "rev-vdW-DF2 search for a saddle and its ends in our DFT code, with the learned potential PET-MAD choosing the steps, 2 runs (106 atoms): 947 to 2,030 s each on 16 vCPUs (AMD EPYC).", "rev-vdW-DF2 relaxation of a slab in our DFT code (96 atoms): 58 s on 16 vCPUs (AMD EPYC).", "rev-vdW-DF2 single point on a slab in our DFT code, with a search for lower electronic states, 3 runs (96 to 106 atoms): 37 to 938 s each on 16 vCPUs (AMD EPYC).", "r²SCAN+rVV10 single point on a slab in our DFT code, with a search for lower electronic states, 2 runs (96 to 106 atoms): 276 to 438 s each on 16 vCPUs (AMD EPYC).", "optB88-vdW single point on a slab in our DFT code, with a search for lower electronic states, 2 runs (96 to 106 atoms): 70 to 132 s each on 16 vCPUs (AMD EPYC).", "RPBE single point on a slab in our DFT code, with a search for lower electronic states, 2 runs (96 to 106 atoms): 52 to 119 s each on 16 vCPUs (AMD EPYC).", "searches for saddles and their ends with a learned potential, and not DFT (106 atoms): 18 s on one shared H100.", "rev-vdW-DF2 force constants of an adsorbate by finite differences in our DFT code, 2 runs (106 atoms): 1,060 to 1,327 s each on 16 vCPUs (AMD EPYC)."]}